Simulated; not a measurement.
{"formula": "NaMgCo2F8", "space_group": "Cmmm", "property": "refractive index and optical absorption", "method": {"name": "r²SCAN+U by independent particles, moved to HSE06's gap, without excitons, local fields, phonons or spin–orbit coupling", "program": "dft", "known_error": "We have no test on magnets, and in our tests on 54 other crystals with direct gaps over 1.2 eV, it missed the refractive index measured below the gap by 3% on average."}, "notes": ["HSE06 can hold up moments and open a false gap in a compound that is really a metal, as many with one d electron or a mixed valence are.", "The onsets share the error of HSE06's gap. In our tests on 44 magnetic insulators of 3d metals, HSE06 missed the measured gap, mostly an edge of absorption, by 0.7 eV on average, and was usually too wide.", "The remaining notes are on the crystal's structure and ground state.", "In our tests on five chlorides and bromides, the gap in r²SCAN with a U was up to 1.5 eV too narrow. We have tested no fluoride, whose gap may be several eV too narrow.", "r²SCAN+U can choose the wrong magnetic order, or give one to a crystal that really has none."], "caution": "Some of these results are doubtful; see the notes after them.", "structure": {"cell": {"a": 6.544, "b": 6.753, "c": 6.324}, "sites": [["Na", "2a", 0, 0, 0], ["Mg", "2d", 0, 0, 0.5], ["Co", "4l", 0, 0.5, 0.2512], ["F", "4i", 0, 0.3226, 0], ["F", "4j", 0, 0.3038, 0.5], ["F", "8o", 0.2086, 0, 0.2746]], "relaxed_in": "r²SCAN+U (U = 2.3 eV on Co)", "starting_structure": "a calculated one from the Alexandria database"}, "values": {"refractive_index_at_long_wavelengths": 2.2, "electronic_permittivity": 5.73, "refractive_index_at_589_nm": 1.43, "refractive_index_at_589_nm_by_polarisation": {"along a": 1.59, "along b": 1.52, "along c": 1.17}, "birefringence_at_long_wavelengths": 2.041, "birefringence_at_589_nm": 0.425, "abbe_number": null, "onset_of_direct_absorption_at_1_per_μm_eV": 0.61, "onset_above_band_gap_eV": 0.04, "onset_of_direct_absorption_at_10_per_μm_eV": 0.61, "direct_absorption_at_589_nm_per_μm": 0.064, "efficiency_of_an_ideal_solar_cell_0.5_μm_thick_by_direct_absorption_percent": 2.3}, "ground_state": {"method": "r²SCAN+U", "program": "dft", "energy_above_hull_meV_per_atom": 30, "magnetic_order": "antiferromagnetic"}, "notes_on_the_results": {"notes": ["Every transition is moved up by 0.42 eV, which makes the least direct gap 0.61 eV, as in HSE06. The band gap in HSE06 is 0.57 eV, and without phonons nothing is absorbed between the two.", "The transition across r²SCAN+U's least direct gap is forbidden or nearly so: its Kane energy 2|p|²/m is under 0.01 eV. No transition at that point up to 3.0 eV higher has a mean Kane energy of 1 eV. But absorption is strong just above that gap, so the transition across the least direct gap doesn't describe the edge.", "Some polarisation reaches 1 per μm at 0.61 eV, but from 0.76 to 1.85 eV none does, and only at 3.19 eV do they all. By axis, it is first reached at 1.86 eV along a, 3.15 eV along b and 0.61 eV along c. In between, the strongest absorption falls back to 0.00 per μm, at 0.82 eV.", "Up to 8 eV, the mean ε₂, smoothed by 0.1 eV, has 5 peaks, of which the lowest in energy and the most prominent are 13 at 0.6 eV, 0.63 at 3.4 eV, 1.1 at 5.6 eV and 1.2 at 7.8 eV.", "Light of 589 nm lies above the direct gap, so the index there is the real part of a complex one, which we haven't tested and which can change fast with the wavelength. The mean index rises by 0.0969 from 656 to 486 nm, for an Abbe number of 4.4, which doesn't count, since the crystal absorbs at or near those wavelengths.", "The mean indices, the absorption, its onsets and the efficiency are from n and k averaged over the three principal polarisations, whose permittivities are the eigenvalues of the complex tensor. The electronic permittivity is the mean of those eigenvalues in the static limit, and so needn't be the mean index squared. At 589 nm the three polarisations have indices of 1.17, 1.52 and 1.59, and coefficients 4πk/λ of 0.06, under 0.01 and 0.13 per μm. Where the polarisations differ much, a real film or powder can be far from their mean, depending on its grains' size and orientation.", "Sunlight (AM1.5G) offers 63.6 mA/cm² above the band gap of 0.57 eV, of which a film 500 nm thick on a mirror, with no reflection at its front, absorbs 9.6. With only the radiative loss of a perfect absorber with that gap, a film's efficiency would be 2.3%. That is as uncertain as the absorption near the edge.", "At photon energies where a polarisation has a negative ε₁ and an ε₂ under 0.05, it reflects light and hardly absorbs it, so its k counts as zero in the absorption, the onsets and the efficiency. That holds for a uniform film, and for these smeared lines, which have no far tails. Lines with tails could absorb much of that light, and so could a film of very fine grains, unless all three ε₁ are negative. Counting that k would raise the efficiency from 2.3 to 9.6%. Part of the solar current comes from photon energies at which a polarisation has a negative ε₁, and a flat face would reflect over 90% of its light. Leaving those k out would lower the efficiency from 2.3 to 1.4%.", "The shift exceeds the gap that it corrects, so the strength of the absorption near the edge is uncertain. Where that absorption is strong, the index is uncertain too, even at long wavelengths. In a magnet one shift for all transitions is crude, and those within an ion's own shell, which colour many such crystals, are missing.", "The order of its spins splits polarisations that the given structure makes alike, so the spread of the onsets is unsure, and the birefringence may owe something to that order."]}, "run_times": {"this_property": ["HSE06 single point with band energies, 3 runs (24 atoms, 30 k-points, spin-polarised): from 40 s to 75 s (both of those: bands at 6 k-points) on 16 vCPUs, summing to 2.6 min.", "PBEsol+U single point, 2 runs (24 atoms, 12 k-points, spin-polarised): 12 to 21 s each on 4 vCPUs (Intel Xeon).", "PBEsol+U search for the lowest filling of the orbitals (24 atoms, 12 k-points, spin-polarised, light settings): 2.1 min on 4 vCPUs (Intel Xeon).", "r²SCAN+U single point with independent-particle optics (24 atoms, 128 k-points, 194 bands, k·p interpolation between the k-points, spin-polarised): 91 s on 16 vCPUs (Intel Xeon).", "r²SCAN+U single point with independent-particle optics (24 atoms, 128 k-points, 1 k-point for the optics, 48 empty bands, spin-polarised): 35 s on 16 vCPUs (Intel Xeon).", "Together these used 86 vCPU-minutes."]}}